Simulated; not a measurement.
{"fragment": "CCHC(O)CHC", "formula": "C5H2O", "face": "Rh(211)", "about": "Part of a network of reactions for the thermal atomic layer deposition of Rh on itself. The slab was cut from the crystal at rev-vdW-DF2's lattice (a = 3.811 Å), and is 8.4 Å thick, with its lowest 50% of atoms held. It has (111) terraces three atoms wide, between (100) steps. In rev-vdW-DF2's tests of this slab with Cl, CO and an adatom, a finer k-mesh than the energies' moved an energy of adsorption by up to 0.02 eV (1.3%), a wider cell (where the site was the same) by 0.006 eV (0.4%), and more held layers by 0.03 eV (1.7%), where the percentages are of those energies' mean size. The clean slab has no moment in rev-vdW-DF2, but r²SCAN+rVV10 has a magnetic state that is 2 meV an atom lower, which isn't used.", "method": "Plane-wave PAW DFT. rev-vdW-DF2 made the structures and vibrations, from starts that learned potentials proposed, and r²SCAN+rVV10, optB88-vdW and RPBE are single points on those structures. optB88-vdW is close kin to rev-vdW-DF2, so their agreement shows little, and RPBE has no dispersion, so it binds large fragments too weakly. A star marks what is adsorbed. Each fragment is alone in its cell on a clean face, where a film that grows is crowded and rough. Energies are electronic, with no zero-point energy unless they say so. The slab is Rh72, with its lowest 36 atoms held, in a cell of 1.07 nm² by 25 Å, with a dipole correction. Its k-mesh is 2×2 shifted for structures and 3×3 for energies, which are extrapolated from a Gaussian smearing of 0.2 eV. Each energy had a search for lower electronic states. rev-vdW-DF2's also tested for a magnet, and the other methods have spin only where it found one. Free molecules and solids were relaxed in rev-vdW-DF2 too, in cells and meshes of their own, and each method has one cutoff for them and the slab. Atoms count as bonded within 1.22 times the sum of their covalent radii plus 0.1 Å, and hollows of different stacking aren't told apart. Wavenumbers are with the slab held still, so by the reduced mass the stretch of a bond to one of its atoms is too low, by up to about half where that atom is much the lighter.", "search": "The learned potential PET-MAD relaxed 112 starts, which were made by docking it at random sites. It then tried 96 changes to the lowest. Another learned potential relaxed 144 more starts. DFT relaxed 5 of the proposed structures.", "known_errors": ["Against 9 binding energies of H, O and small molecules on Ru, Rh and Ir, derived from measurements, the mean absolute error was 0.33 eV (29% of the mean size) in rev-vdW-DF2, 0.49 (43%) in r²SCAN+rVV10, 0.33 (29%) in optB88-vdW and 0.29 (25%) in RPBE. In rev-vdW-DF2, all of them were too strong. RPBE's error is mostly that of NH₃ and two alkanes, which it binds too weakly or not at all. In rev-vdW-DF2, 7 differences between them of over 0.2 eV (0.61 on average) were 25% off, and 100% had the right sign. So rev-vdW-DF2 missed our pass mark (0.2 eV and 25%, with differences under 50% off and 85% right in sign). Trends between faces are barely tested. No measured case had a halogen, a precursor or a large ligand, or was on Mo or a compound.", "A random 75 early fragments were searched again, about three times as hard and from another seed. In rev-vdW-DF2 that found a state over 0.1 eV lower (3% of a mean formation energy) in 6 of them, by at most 0.8 eV. The larger ones among them had had about 50 to 65 starts on PET-MAD, where later ones have 112."], "first_starts_that_became_something_else_on_PET-MAD": {"cyclo[C(O)CHCCCH]*": 3, "CCHC(O)CC* + H*": 2}, "formation_energy_eV": {"reaction": "5 CH4(g) + H2O(g) → CCHC(O)CHC* + 10 H2(g)", "rev-vdW-DF2": 5.28, "r²SCAN+rVV10": 5.86, "optB88-vdW": 5.36, "RPBE": 7.25, "range": "1.97 eV, 33% of their mean size (0.58 eV without RPBE)", "signs": "agree"}, "in_rev-vdW-DF2": {"bonded": "C to 3 Rh (×2); C to 1 Rh (×2)", "bonds_to_the_slab_Å": {"C1–Rh(s)": [2.0, 2.0, 2.01], "C2–Rh(s)": [2.25], "C6–Rh(s)": [2.25], "C8–Rh(s)": [2.0, 2.0, 2.01]}, "own_bonds_Å": {"C1–C2": 1.44, "C2–H3": 1.1, "C2–C4": 1.51, "C4–O5": 1.23, "C4–C6": 1.5, "C6–H7": 1.1, "C6–C8": 1.44}, "bader_charge_e": -0.84, "bader_charges_e": {"C1": -0.32, "C2": -0.11, "H3": 0.08, "C4": 0.93, "O5": -1.07, "C6": -0.11, "H7": 0.08, "C8": -0.32}, "work_function_eV": {"clean": 5.15, "with_it": 5.63}, "d_band_centre_of_the_bonded_atoms_when_clean_eV": -1.79, "largest_move_of_a_slab_atom_Å": 0.21, "wavenumbers_cm-1": "68 147 268 308 313 336 453 476 489 506 594 595 700 765 793 847 1075 1098 1105 1202 1232 1576 2989 2990", "poses_and_their_eV_above_it_on_the_structures_mesh": [["C to 3 Rh (×2); C to 1 Rh (×2)", 0.0], ["C to 3 Rh (×2); C to 1 Rh (×2); C to 2 Rh", 0.02], ["C to 4 Rh (×2); C to 1 Rh (×2)", 0.08], ["C to 3 Rh (×2); C to 1 Rh (×2)", 0.29]], "structure_Å": "C1 0.00 0.00 0.26; C2 -0.62 -0.90 1.21; H3 -1.37 -0.46 1.88; C4 0.17 -1.99 1.89; O5 -0.19 -2.44 2.98; C6 1.39 -2.54 1.21; H7 1.98 -3.19 1.88; C8 2.15 -1.76 0.26; Rh(s) -0.59 -0.74 -1.50; Rh(s) 1.85 0.07 -0.52; Rh(s) -0.24 1.80 -0.57; Rh(s) -1.90 -2.36 0.07; Rh(s) 0.22 -4.09 0.07; Rh(s) 1.55 -2.48 -1.50; Rh(s) 3.97 -1.63 -0.57"}, "run_times": ["a search for a fragment's poses with the learned potential PET-MAD (80 atoms): 673 s on 16 vCPUs (AMD EPYC).", "relaxations with a learned potential, and not DFT (80 atoms): 32 s on one shared H100.", "rev-vdW-DF2 relaxation of a slab, 6 runs (72 to 80 atoms): 34 to 175 s each on 16 vCPUs (AMD EPYC, Intel Xeon).", "rev-vdW-DF2 single point on a slab, with a search for lower electronic states, 4 runs (72 to 80 atoms): 25 to 363 s each on 16 vCPUs (AMD EPYC).", "r²SCAN+rVV10 single point on a slab, with a search for lower electronic states, 2 runs (72 to 80 atoms): 122 to 313 s each on 16 vCPUs (AMD EPYC, Intel Xeon).", "optB88-vdW single point on a slab, with a search for lower electronic states, 2 runs (72 to 80 atoms): 38 to 102 s each on 16 vCPUs (AMD EPYC).", "RPBE single point on a slab, with a search for lower electronic states, 2 runs (72 to 80 atoms): 29 to 90 s each on 16 vCPUs (AMD EPYC, Intel Xeon).", "rev-vdW-DF2 force constants of an adsorbate by finite differences in the DFT code, 2 runs (80 atoms): 392 to 500 s each on 16 vCPUs (AMD EPYC)."]}